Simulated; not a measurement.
{"material": "Fe₃Sn₂ with Ni on 2 of 12 Fe sites and Al on 2 of 8 Sn sites", "family": "alloyed compounds of solder joints and wire bonds", "design": {"compound": "Fe3Sn2", "pad_additive": "Ni", "pad_percent": 20, "solder_additive": "Al", "solder_percent": 20}, "formula": "Fe5NiSn3Al", "started_from": "a structure of the plain compound from a list of calculated crystals, which a learned potential may have relaxed", "space_group_of_that_start": "R-3m", "method": "r²SCAN, at 0 K, with the cell and atoms relaxed and without spin–orbit coupling", "check_against_measurements": {"summary": "For plain compounds the change of volume passed its check against diffraction, where differences between two missed by 1.6 percentage points (root mean square, 106 crystals), or 2.1 for those of Fe and Co (19). So did an additive's effect on it in alloys without Fe or Co, missing by 0.8 in 10 series. The heat was compared with calorimetry on 52 crystals, and on 11 additions, whose effects it missed by 3.7 kJ for each mole of atoms, against a bar of 2.5, and the energy above rivals is unchecked.", "properties": {"change of volume": {"bar": "missed, with an error in an additive's effect of 1.01 percentage points in alloys with Fe or Co, the only ones that missed, against a bar of 1 and 1.7 for predicting no change", "least_change_taken_as_resolved": "2.2 percentage points"}, "heat of reaction": {"bar": "missed, with an error in a change of 11 kJ for each mole of atoms, against a bar of 8 and 27 for predicting no change", "least_change_taken_as_resolved": "11.1 kJ/mol of atoms"}}}, "warnings": "The compound is in the lowest of the ordered structures that were tried, which isn't always the one that is known, and it may form only when hot or under pressure. Most measured compounds of Cu, Ni, Fe and Co give out more heat than is calculated, so a positive heat needn't mean that one doesn't form. The rivals are the elements and a list of binary compounds, calculated in the same way, with no solid solutions or ternary compounds. Phonons aren't tested.", "volume_change_on_forming_from_the_solid_elements_percent": -6.19, "heat_of_formation_kJ_per_mole_of_atoms": -5.36, "energy_above_its_rivals_kJ_per_mole_of_atoms": 7.69, "rivals_lowest_mixture_by_shares_of_the_atoms": {"Fe": 0.5, "Sn": 0.3, "NiAl": 0.2}, "largest_move_of_an_atom_on_relaxing_angstrom": 0.28, "largest_strain_of_the_cells_shape_percent": 2.7, "passes_the_test_of_stability": false, "test_of_stability": "On relaxing, no atom moves by over 0.6 Å and the cell's shape strains by at most 12%. The crystal also lies at most 5 kJ for each mole of atoms above its rivals, or, if the compound without additives already lies above its own rivals, at most 5 kJ more than that.", "volume_cubic_angstrom_per_atom": 15.754, "density_g_per_cm3": 7.6, "structure_before_relaxing": {"cell_angstrom": [[6.5737, -2.5589, 0.0], [6.5737, 2.5589, 0.0], [-1.9922, 0.0, 8.6376]], "symbols": ["Fe", "Fe", "Fe", "Fe", "Fe", "Fe", "Al", "Al", "Sn", "Sn", "Fe", "Ni", "Fe", "Fe", "Fe", "Ni", "Sn", "Sn", "Sn", "Sn"], "fractional_positions": [[0.31887, 0.84029, 0.44676], [0.07958, 0.07958, 0.68605], [0.84029, 0.31887, 0.44676], [0.15971, 0.68113, 0.55324], [0.68113, 0.15971, 0.55324], [0.92042, 0.92042, 0.31395], [0.59303, 0.59303, 0.69768], [0.40697, 0.40697, 0.30232], [0.25456, 0.25456, 0.58485], [0.74544, 0.74544, 0.41515], [0.81887, 0.34029, 0.94676], [0.57958, 0.57958, 0.18605], [0.34029, 0.81887, 0.94676], [0.65971, 0.18113, 0.05324], [0.18113, 0.65971, 0.05324], [0.42042, 0.42042, 0.81395], [0.09303, 0.09303, 0.19768], [0.90697, 0.90697, 0.80232], [0.75456, 0.75456, 0.08485], [0.24544, 0.24544, 0.91515]]}, "structure_after_relaxing": {"cell_angstrom": [[6.8025, -2.5698, 0.1008], [6.8025, 2.5698, 0.1008], [-1.9291, -0.0, 8.9837]], "symbols": ["Fe", "Fe", "Fe", "Fe", "Fe", "Fe", "Al", "Al", "Sn", "Sn", "Fe", "Ni", "Fe", "Fe", "Fe", "Ni", "Sn", "Sn", "Sn", "Sn"], "fractional_positions": [[0.32647, 0.83161, 0.46295], [0.08663, 0.08663, 0.69854], [0.83161, 0.32647, 0.46295], [0.16839, 0.67353, 0.53705], [0.67353, 0.16839, 0.53705], [0.91337, 0.91337, 0.30146], [0.57291, 0.57291, 0.70225], [0.42709, 0.42709, 0.29775], [0.25494, 0.25494, 0.58654], [0.74506, 0.74506, 0.41346], [0.82229, 0.33175, 0.94549], [0.58742, 0.58742, 0.20073], [0.33175, 0.82229, 0.94549], [0.66825, 0.17771, 0.05451], [0.17771, 0.66825, 0.05451], [0.41258, 0.41258, 0.79927], [0.09047, 0.09047, 0.20626], [0.90953, 0.90953, 0.79374], [0.75084, 0.75084, 0.0827], [0.24916, 0.24916, 0.9173]]}, "additives_sites": "One ordered arrangement, the lowest that the learned potential PET-MAD found on relaxing candidates. It also gave the starting volume.", "moments_from_a_parallel_start_bohr_magnetons": [2.6, 2.63, 2.6, 2.6, 2.6, 2.63, -0.15, -0.15, -0.05, -0.05, 2.66, 0.13, 2.66, 2.66, 2.66, 0.13, -0.07, -0.07, -0.06, -0.06], "run_times": ["search of arrangements with the learned potential PET-MAD (20 atoms): 86 s on 16 vCPUs (AMD EPYC).", "r²SCAN relaxation of the cell, 2 runs (20 atoms): 477 to 499 s each on 16 vCPUs (AMD EPYC).", "r²SCAN relaxation of the cell, 2 runs (20 atoms): 322 to 368 s each on 60 vCPUs (AMD EPYC, Intel Xeon)."]}